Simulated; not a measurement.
{"formula": "ZrPt6Zn5", "space_group": "Cmmm", "property": "plasma frequency and Fermi velocity", "method": {"name": "r²SCAN", "program": "The DFT code and BoltzTraP2 26.3.1", "known_error": "In our tests on 28 metals, its plasma frequencies missed the measured ones by 13% in the median and were mostly too high, most of all in the magnets Fe and FeSn, at 1.7 and 2.6 times the measured."}, "notes": ["BoltzTraP2 interpolated the bands from 1326 irreducible k-points. The sums over the Fermi surface are at 300 K, without spin–orbit coupling. The plasma frequency is Drude's, unscreened. All electrons are taken to have one mean free path λ, which isn't calculated. Correlations that make electrons heavier are left out."], "values": {"plasma_frequency_eV": 4.92, "rms_fermi_velocity_1e5_m_per_s": 8.08, "resistivity_times_mean_free_path_1e-16_ohm_m2": 17.1, "lowest_plasma_frequency_eV": 3.21, "highest_plasma_frequency_eV": 6.35, "resistivity_times_mean_free_path_along_best_axis_1e-16_ohm_m2": 10.3, "resistivity_times_mean_free_path_along_worst_axis_1e-16_ohm_m2": 38.5}, "structure": {"cell": {"a": 4.083, "b": 12.127, "c": 7.206}, "sites": [["Zr", "2a", 0, 0, 0], ["Pt", "4l", 0, 0.5, 0.2572], ["Pt", "8n", 0, 0.1687, 0.2577], ["Zn", "2d", 0, 0, 0.5], ["Zn", "4i", 0, 0.3264, 0], ["Zn", "4j", 0, 0.3366, 0.5]], "relaxed_in": "r²SCAN", "starting_structure": "a calculated one from the Alexandria database"}, "ground_state": {"method": "r²SCAN", "program": "dft", "energy_above_hull_meV_per_atom": 18, "magnetic_order": "none"}, "notes_on_the_results": {"notes": ["The plasma frequency is 6.35 eV along c, 4.67 along a and 3.21 along b, with a root mean square of 4.92. On their own k-mesh, these sums have 0.21 states per eV and atom at the Fermi level.", "The resistivity times λ is 10.3 × 10⁻¹⁶ Ω m² along c, 18.9 along a and 38.5 along b, with a harmonic mean of 17.1."]}, "run_times": {"this_property": ["r²SCAN single point with band energies, 8 runs (12 atoms, 240 k-points): from 11 s (bands at 88 k-points) to 25 s (bands at 551 k-points) on 16 vCPUs, summing to 2.3 min.", "BoltzTraP2, band interpolation and Boltzmann transport, 4 runs (12 atoms, 6 bands): from 8 s (88 irreducible k-points) to 15 s (1,326 irreducible k-points) on 4 vCPUs (Intel Xeon), summing to 47 s.", "Together these used 40 vCPU-minutes."]}}